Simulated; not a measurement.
{"series": "Responses to fields and strains: Hf0.5Zr0.5O2 with 2 Ba on cation sites and 2 anion vacancies, in a cell of 32 formula units, as a (001) film", "what_changes": "the strain", "about": "These values are gathered from the members' own records, and the series may have further members that aren't given here. A pair of members is compared in the methods that have both. The methods disagree on it if two put it in opposite orders, each by more than any stated margin, and it's otherwise too close to tell if one is within that margin. Signs are counted likewise. A percentage is null where the mean size is within the margin. Agreement between methods doesn't show that they're right.", "quantities": [{"quantity": "the polar phase's static permittivity normal to the film", "methods_and_checks": ["DFT, for one domain at 0 K, from structures that the learned potential PET-MAD proposed. Each functional has its own relaxations. Against measurements, the static permittivity of stress-free cells in r²SCAN+rVV10 had errors of −31 to +145% (8 values) in HfO2 and its alloys and −11 to +27% (6 values) in ZrO2 and its alloys."], "members": [{"member": "-2%", "r²SCAN+rVV10": 25.5, "r²SCAN": 25.9, "PBEsol": 26.3, "LDA": 25.2}, {"member": "0%", "r²SCAN+rVV10": 25.9, "r²SCAN": 26.8, "PBEsol": 26.9, "LDA": 25.3}, {"member": "2%", "r²SCAN+rVV10": 28.3, "r²SCAN": 30.6, "PBEsol": 29.9, "LDA": 26.9}], "agreement": {"margin": 0.3, "all methods": {"on_each_member's_sign": {"agree": 3, "disagree": 0}, "on_each_pair's_order": {"agree": 2, "disagree": 0, "too_close_to_tell": 1}}, "r²SCAN against r²SCAN+rVV10": {"on_each_member's_sign": {"agree": 3, "disagree": 0}, "on_each_pair's_order": {"agree": 3, "disagree": 0}, "mean_difference": 1.2, "mean_absolute_difference_as_percent_of_the_mean_size": 4.5, "mean_absolute_difference_in_changes_between_members_as_percent_of_their_mean_size": 67.9}, "PBEsol against r²SCAN+rVV10": {"on_each_member's_sign": {"agree": 3, "disagree": 0}, "on_each_pair's_order": {"agree": 3, "disagree": 0}, "mean_difference": 1.13, "mean_absolute_difference_as_percent_of_the_mean_size": 4.3, "mean_absolute_difference_in_changes_between_members_as_percent_of_their_mean_size": 28.6}, "LDA against r²SCAN+rVV10": {"on_each_member's_sign": {"agree": 3, "disagree": 0}, "on_each_pair's_order": {"agree": 2, "disagree": 0, "too_close_to_tell": 1}, "mean_difference": -0.767, "mean_absolute_difference_as_percent_of_the_mean_size": 2.9, "mean_absolute_difference_in_changes_between_members_as_percent_of_their_mean_size": 39.3}}}, {"quantity": "the polar phase's e33, in C/m²", "methods_and_checks": ["DFT, for one domain at 0 K, from structures that the learned potential PET-MAD proposed. Each functional has its own relaxations. Signs are for an axis along the polarisation, as counted from the fluorite structure. This quantity wasn't checked against measurements in HfO2 or ZrO2."], "members": [{"member": "-2%", "r²SCAN": -0.81, "PBEsol": -1.01, "LDA": -1.35}, {"member": "0%", "r²SCAN": -1.4, "PBEsol": -1.51, "LDA": -1.77}, {"member": "2%", "r²SCAN": -2.19, "PBEsol": -2.19, "LDA": -2.2}]}, {"quantity": "the polar phase's d33 with its plane clamped, in pm/V", "methods_and_checks": ["DFT, for one domain at 0 K, from structures that the learned potential PET-MAD proposed. Each functional has its own relaxations. Signs are for an axis along the polarisation, as counted from the fluorite structure. This quantity wasn't checked against measurements in HfO2 or ZrO2."], "members": [{"member": "-2%", "r²SCAN": -2.37, "LDA": -3.91}, {"member": "0%", "r²SCAN": -4.28, "PBEsol": -4.81, "LDA": -5.45}, {"member": "2%", "r²SCAN": -7.7, "PBEsol": -7.97, "LDA": -7.4}]}, {"quantity": "the monoclinic phase's static permittivity normal to the film, with its long axis (when stress-free) along the film's normal and its twofold axis in the film's plane", "methods_and_checks": ["DFT, for one domain at 0 K, from structures that the learned potential PET-MAD proposed. Each functional has its own relaxations. Against measurements, the static permittivity of stress-free cells in r²SCAN+rVV10 had errors of −31 to +145% (8 values) in HfO2 and its alloys and −11 to +27% (6 values) in ZrO2 and its alloys."], "members": [{"member": "-2%", "r²SCAN+rVV10": 16.4, "r²SCAN": 16.6, "PBEsol": 16.8, "LDA": 16.0}, {"member": "0%", "r²SCAN+rVV10": 16.5, "r²SCAN": 17.0, "PBEsol": 17.2, "LDA": 16.1}], "agreement": {"margin": 0.2, "all methods": {"on_each_member's_sign": {"agree": 2, "disagree": 0}, "on_each_pair's_order": {"agree": 0, "disagree": 0, "too_close_to_tell": 1}}, "r²SCAN against r²SCAN+rVV10": {"on_each_member's_sign": {"agree": 2, "disagree": 0}, "on_each_pair's_order": {"agree": 0, "disagree": 0, "too_close_to_tell": 1}, "mean_difference": 0.35, "mean_absolute_difference_as_percent_of_the_mean_size": 2.1, "mean_absolute_difference_in_changes_between_members_as_percent_of_their_mean_size": null}, "PBEsol against r²SCAN+rVV10": {"on_each_member's_sign": {"agree": 2, "disagree": 0}, "on_each_pair's_order": {"agree": 0, "disagree": 0, "too_close_to_tell": 1}, "mean_difference": 0.55, "mean_absolute_difference_as_percent_of_the_mean_size": 3.3, "mean_absolute_difference_in_changes_between_members_as_percent_of_their_mean_size": null}, "LDA against r²SCAN+rVV10": {"on_each_member's_sign": {"agree": 2, "disagree": 0}, "on_each_pair's_order": {"agree": 0, "disagree": 0, "too_close_to_tell": 1}, "mean_difference": -0.4, "mean_absolute_difference_as_percent_of_the_mean_size": 2.4, "mean_absolute_difference_in_changes_between_members_as_percent_of_their_mean_size": null}}}, {"quantity": "the tetragonal phase's static permittivity normal to the film, with its fourfold axis in the film's plane", "methods_and_checks": ["DFT, for one domain at 0 K, from structures that the learned potential PET-MAD proposed. Each functional has its own relaxations. Against measurements, the static permittivity of stress-free cells in r²SCAN+rVV10 had errors of −31 to +145% (8 values) in HfO2 and its alloys and −11 to +27% (6 values) in ZrO2 and its alloys."], "members": [{"member": "0%", "note": "In every method the tetragonal cell has distorted with the cell's own period, and only 31 to 40% of the Hf and Zr that could have eight bonds keep them. That can halve its permittivity.", "r²SCAN+rVV10": 30.9, "r²SCAN": 32.3, "PBEsol": 32.1, "LDA": 30.2}, {"member": "2%", "note": "In every method the tetragonal cell has distorted with the cell's own period, and only 27% of the Hf and Zr that could have eight bonds keep them. That can halve its permittivity.", "r²SCAN+rVV10": 34.2, "r²SCAN": 36.9, "PBEsol": 36.7, "LDA": 32.0}], "agreement": {"margin": 0.3, "all methods": {"on_each_member's_sign": {"agree": 2, "disagree": 0}, "on_each_pair's_order": {"agree": 1, "disagree": 0}}, "r²SCAN against r²SCAN+rVV10": {"on_each_member's_sign": {"agree": 2, "disagree": 0}, "on_each_pair's_order": {"agree": 1, "disagree": 0}, "mean_difference": 2.05, "mean_absolute_difference_as_percent_of_the_mean_size": 6.3, "mean_absolute_difference_in_changes_between_members_as_percent_of_their_mean_size": 39.4}, "PBEsol against r²SCAN+rVV10": {"on_each_member's_sign": {"agree": 2, "disagree": 0}, "on_each_pair's_order": {"agree": 1, "disagree": 0}, "mean_difference": 1.85, "mean_absolute_difference_as_percent_of_the_mean_size": 5.7, "mean_absolute_difference_in_changes_between_members_as_percent_of_their_mean_size": 39.4}, "LDA against r²SCAN+rVV10": {"on_each_member's_sign": {"agree": 2, "disagree": 0}, "on_each_pair's_order": {"agree": 1, "disagree": 0}, "mean_difference": -1.45, "mean_absolute_difference_as_percent_of_the_mean_size": 4.5, "mean_absolute_difference_in_changes_between_members_as_percent_of_their_mean_size": 45.5}}}]}